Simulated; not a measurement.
{"formula": "PtGe", "space_group": "Pnma", "property": "Seebeck coefficient against doping and temperature", "of": {"carriers": "holes"}, "method": {"name": "Boltzmann equation at a constant relaxation time, on HSE06's bands with spin–orbit coupling, as our own script fitted them to its levels and r²SCAN's", "program": "The DFT code and BoltzTraP2 26.3.1", "known_error": "In our tests on five undoped semimetals at 300 K, it had the wrong sign in two, and missed the measured coefficients by 8 to 79 μV/K, while it gave another, Fe₂VAl, a false gap of about 1 eV. In later tests with the DFT code on ScAs and WSi₂, whose bands overlap by over 1 eV, it had the right signs, and missed their small coefficients by up to 7 μV/K. Our only test on a doped crystal whose bands overlap by over 0.1 eV in r²SCAN was Cu₃SbSe₄, which is really a semiconductor, and there it missed measured coefficients by up to 370 μV/K."}, "notes": ["Each mass is that of one parabolic band with as many holes and the same conductivity or Seebeck coefficient. Those are of the holes alone, and count the undoped crystal's own among them. The Seebeck mass is null where no such band was found.", "The values without an axis are for grains of all orientations side by side.", "While one sign of carrier conducts, the coefficient depends on how the relaxation time changes with energy, and not on its length. The second set of values has scattering in proportion to the density of states, which in doped crystals missed measurements by more, nearly always falling short, and sometimes had the wrong sign. Among undoped semimetals it had the measured sign in CoSi, NbP, NbAs, TaAs and ScAs, but on r²SCAN's bands not in Fe₂VAl.", "Doping only moves the Fermi level in the static crystal's bands, which is crude at 10²¹ per cm³. Phonon drag and polarons are left out, and whether the crystal can be so doped or so heated isn't calculated."], "caution": "Some of these results are doubtful; see the notes after them.", "structure": {"cell": {"a": 5.777, "b": 3.712, "c": 6.125}, "sites": [["Pt", "4c", 0.003, 0.25, 0.1935], ["Ge", "4c", 0.3131, 0.25, 0.9129]], "relaxed_in": "r²SCAN", "starting_structure": "a measured one from the Crystallography Open Database"}, "values": {"seebeck_coefficient_microvolt_per_K": null}, "ground_state": {"method": "r²SCAN", "program": "dft", "energy_above_hull_meV_per_atom": 0, "magnetic_order": "none"}, "notes_on_the_results": {"notes": ["The interpolation misses further points by about 40 meV and puts a band edge 40 meV beyond every calculated level, which is more than our check allows. So the figures are only a guide, and aren't counted as this crystal's values.", "The bands are r²SCAN's, corrected by a fit to HSE06's own levels at 54 k-points. Near the edges the fit misses a point that is left out of it by about 11 meV, on average.", "The bands have an overlap of 2.01 eV, against an overlap of 1.70 eV in r²SCAN with spin–orbit coupling. A narrow gap or an overlap can change much with the method, and these results with it. HSE06 was made self-consistent on a thin k-mesh, which can widen a narrow gap by about 0.05 eV.", "Within 0.3 eV of their top, the valence bands have maxima at a point near k = (0.4, 0, 0.28) (4 valleys). Here k is in the reciprocal axes of the conventional cell. Valleys with a barrier of under 15 meV between them count as one.", "BoltzTraP2 interpolated the bands from 841 k-points that symmetry leaves distinct, and misses further points in and around the overlap by about 40 meV.", "If the real crystal has a gap, even HSE06 may leave it too narrow or closed, since the structure was relaxed without one, which can move the bonds that set it.", "The undoped crystal's own electrons and holes change the coefficient by 10 μV/K or more up to 10²¹ per cm³ at 300 K, up to 10²¹ at 600 K and up to 10²¹ at 900 K, and the second set's often at heavier doping and lower temperature too. Those values, of which some even have their sign reversed, hang on the overlap, and on giving electrons and holes the same relaxation time.", "The undoped values hang on the overlap, and the coefficient above all on the assumption that electrons and holes have the same relaxation time.", "No doping that was calculated gives the coefficient the carriers' own sign, so they have no power factor."]}, "run_times": {"this_property": ["r²SCAN+SOC single point with band energies, 14 runs (8 atoms, 400 k-points): from 13 s (bands at 12 k-points) to 29 s (bands at 85 k-points) on 16 vCPUs (AMD EPYC), summing to 5.2 min.", "Gaussian-process model of a hybrid's correction to the bands, 4 runs: 1 s each on 4 vCPUs (Intel Xeon), summing to 4 s.", "HSE06+SOC single point with band energies, 3 runs (8 atoms, 45 k-points, light settings): from 4.6 min (bands at 12 k-points) to 7.8 min (bands at 18 k-points) on 16 vCPUs (AMD EPYC), summing to 18 min.", "BoltzTraP2, band interpolation and Boltzmann transport (8 atoms, 10 bands, 841 irreducible k-points): 31 s on 4 vCPUs (Intel Xeon).", "BoltzTraP2, band interpolation and search for valleys (8 atoms, 10 bands, 841 irreducible k-points): 26 s on 4 vCPUs (Intel Xeon).", "Together these used 6.2 vCPU-hours."]}}